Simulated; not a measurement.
{"formula": "C3H7N5O6", "space_group": "P-1", "property": "Bader charges", "method": {"name": "r²SCAN+rVV10, with Bader's analysis of the density", "program": "our DFT code", "known_error": "In our tests on over 100 crystals, our DFT code's and VASP's mean charges of an element differed by 0.01 e in the median, and by about 0.3 e at most, in perchlorates, where our DFT code's match a calculation with all the electrons."}, "notes": ["Sites are numbered by element in the order of the structure's list, and are given only where an element's atoms differ by 0.05 e or more.", "A Bader charge is not an oxidation state: in a salt it's usually smaller, and in an alloy it also counts how the atoms share the space.", "Our own script averages the atoms' charges, and gives any maximum of the density on a bond between two like atoms of a non-metal or metalloid to those atoms.", "The remaining notes are on the crystal's structure and ground state.", "In a crystal of molecules, the gap in r²SCAN+rVV10 was typically 35 to 45% narrower than by G₀W₀ in our tests."], "structure": {"cell": {"a": 4.919, "b": 6.674, "c": 11.975, "alpha": 99.41, "beta": 99.29, "gamma": 98.56}, "sites": [["C", "2i", 0.0272, 0.1517, 0.1291], ["C", "2i", 0.0928, 0.9957, 0.1989], ["C", "2i", 0.3296, 0.8433, 0.319], ["H", "2i", -0.0132, 0.5908, 0.2905], ["H", "2i", 0.2738, 0.7911, 0.9825], ["H", "2i", 0.2924, 0.102, 0.5768], ["H", "2i", 0.3059, 0.532, 0.0775], ["H", "2i", 0.4299, 0.2877, 0.8932], ["H", "2i", 0.5097, 0.1371, 0.2881], ["H", "2i", 0.4917, 0.6649, 0.4237], ["O", "2i", 0.067, 0.8407, 0.5546], ["O", "2i", 0.1917, 0.6547, 0.6806], ["O", "2i", 0.2021, 0.305, 0.1339], ["O", "2i", 0.2174, 0.4293, 0.4316], ["O", "2i", 0.2244, 0.8983, 0.9327], ["O", "2i", 0.3737, 0.672, 0.0686], ["N", "2i", 0.0124, 0.6887, 0.6001], ["N", "2i", 0.0742, 0.1754, 0.8011], ["N", "2i", 0.0729, 0.731, 0.2742], ["N", "2i", 0.3425, 0.0152, 0.2723], ["N", "2i", 0.4713, 0.2057, 0.6091]], "relaxed_in": "r²SCAN+rVV10", "starting_structure": "a measured one from the Crystallography Open Database"}, "values": {"mean_charges_e": {"C": 1.56, "H": 0.59, "O": -0.91, "N": -0.67}, "charges_of_unlike_sites_e": {"C1": 1.8, "C2": 1.12, "C3": 1.77, "H1": 0.55, "H2": 0.68, "H3": 0.53, "H4": 0.65, "H5": 0.63, "H6": 0.57, "H7": 0.53, "O1": -0.57, "O2": -0.6, "O3": -1.24, "O4": -0.57, "O5": -1.24, "O6": -1.26, "N1": 0.89, "N2": -0.73, "N3": -0.85, "N4": -1.33, "N5": -1.33}, "mean_basin_volumes_Å3": {"C": 5.0, "H": 2.0, "O": 16.2, "N": 12.0}}, "ground_state": {"method": "r²SCAN+rVV10", "program": "our DFT code", "energy_above_hull_meV_per_atom": 285, "magnetic_order": "none"}, "notes_on_the_results": {"notes": ["The remaining notes are on the crystal's structure and ground state.", "Its volume ends 6% smaller than in the measured structure from which it began. The calculation leaves out thermal and zero-point expansion."]}, "run_times": {"this_property": ["Our DFT code, r²SCAN+rVV10 single point with Bader charges (42 atoms, 120 k-points): 38 s on 16 vCPUs (Intel Xeon)."]}}